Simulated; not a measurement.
{"formula": "Ba4CePu3O12", "space_group": "Cm", "property": "electric field gradients and quadrupole couplings", "method": {"name": "r²SCAN+U (U = 1 eV on Ce and 1 eV on Pu)", "program": "dft", "known_error": "In our tests on 74 crystals, none a known magnet or with a U, 83 quadrupole couplings lay typically 10% from the measured ones, but small ones can be far off, and in four salts with nearly degenerate d orbitals Fe's Mössbauer splittings were mostly 1.6 to 3 times too large."}, "notes": ["The gradients are for atoms at rest. Vzz is the tensor's principal value of largest size. A coupling is the size of eQVzz/h, for the isotope's tabulated quadrupole moment Q (Stone, IAEA, INDC(NDS)-0833, 2021). A site's number counts its element's sites in the structure's order.", "Spin–orbit coupling is left out, which can move the gradients at and beside Ce and Pu. In our tests it moved some heavy elements' by next to nothing, and Bi's in Bi₂Se₃ by over half.", "The gradients are those of the magnetic state, whose order, uneven filling of the orbitals or slight distortion can give a site a gradient or an asymmetry that the structure's symmetry forbids. Where it makes a site's atoms differ, the largest is given. An NQR line leaves out the hyperfine field of that order, which would split it.", "The remaining notes are on the crystal's structure and ground state.", "The crystal's structure is within 0.1 Å of space group C2/m.", "In our tests on UO₂, CeO₂ and CeF₃, the gap in r²SCAN+U was about 1 to 3 eV too narrow (against the measured gaps in Chen and Kaltsoyannis, J. Phys. Chem. C 126, 11426, 2022; Lukens et al., Chemical Science, 2023; and Itoh et al., Journal of Luminescence, 2009).", "With spin–orbit coupling a gap in r²SCAN+U is usually too narrow, so it needn't be nearer the real one than the gap without.", "r²SCAN+U can choose the wrong magnetic order, or give one to a crystal that really has none."], "caution": "Some of these results are doubtful; see the notes after them.", "values": {"sites": {"Ba1": {"Vzz_1e21_V_per_m2": 23.6, "asymmetry": 0.05, "isotope": "137Ba", "quadrupole_coupling_size_MHz": 135, "highest_NQR_line_MHz": 67.4}, "Ba2": {"Vzz_1e21_V_per_m2": -4.38, "asymmetry": 0.17, "isotope": "137Ba", "quadrupole_coupling_size_MHz": 25.0, "highest_NQR_line_MHz": 12.5}, "Ba3": {"Vzz_1e21_V_per_m2": -10.9, "asymmetry": 0.76, "isotope": "137Ba", "quadrupole_coupling_size_MHz": 62.4, "highest_NQR_line_MHz": 34.1}, "Ce": {"Vzz_1e21_V_per_m2": null}, "Pu1": {"Vzz_1e21_V_per_m2": null}, "Pu2": {"Vzz_1e21_V_per_m2": null}, "O1": {"Vzz_1e21_V_per_m2": 1.12, "asymmetry": 0.83, "Vzz_axis": "along b", "isotope": "17O", "quadrupole_coupling_size_MHz": 0.692, "highest_NQR_line_MHz": 0.188}, "O2": {"Vzz_1e21_V_per_m2": 1.12, "asymmetry": 0.93, "Vzz_axis": "along b", "isotope": "17O", "quadrupole_coupling_size_MHz": 0.692, "highest_NQR_line_MHz": 0.185}, "O3": {"Vzz_1e21_V_per_m2": -0.73, "asymmetry": 0.52, "Vzz_axis": "towards a neighbouring Pu", "isotope": "17O", "quadrupole_coupling_size_MHz": 0.453, "highest_NQR_line_MHz": 0.13}, "O4": {"Vzz_1e21_V_per_m2": 0.46, "asymmetry": 0.28, "Vzz_axis": "at 83° to its shortest bond (to Pu)", "isotope": "17O", "quadrupole_coupling_size_MHz": 0.282, "highest_NQR_line_MHz": 0.083}, "O5": {"Vzz_1e21_V_per_m2": 0.53, "asymmetry": 0.25, "Vzz_axis": "at 84° to its shortest bond (to Pu)", "isotope": "17O", "quadrupole_coupling_size_MHz": 0.328, "highest_NQR_line_MHz": 0.097}, "O6": {"Vzz_1e21_V_per_m2": -0.73, "asymmetry": 0.32, "Vzz_axis": "towards a neighbouring Pu", "isotope": "17O", "quadrupole_coupling_size_MHz": 0.449, "highest_NQR_line_MHz": 0.132}, "O7": {"Vzz_1e21_V_per_m2": 0.61, "asymmetry": 0.8, "Vzz_axis": "at 82° to its shortest bond (to Pu)", "isotope": "17O", "quadrupole_coupling_size_MHz": 0.379, "highest_NQR_line_MHz": 0.104}}}, "structure": {"cell": {"a": 8.78, "b": 12.476, "c": 7.617, "beta": 125.05}, "sites": [["Ba", "2a", 0, 0, 0], ["Ba", "2a", 0.4942, 0, 0.9998], ["Ba", "4b", 0.2446, 0.2501, 0.5004], ["Ce", "2a", 0.495, 0, 0.5006], ["Pu", "2a", 0.9943, 0, 0.4993], ["Pu", "4b", 0.2447, 0.2503, 0.0001], ["O", "2a", 0.2084, 0, 0.43], ["O", "2a", 0.7806, 0, 0.5698], ["O", "4b", 0.0781, 0.3727, 0.7478], ["O", "4b", 0.1581, 0.1253, 0.7491], ["O", "4b", 0.3301, 0.374, 0.2523], ["O", "4b", 0.4089, 0.1266, 0.2506], ["O", "4b", 0.4943, 0.2836, 0.9995]], "relaxed_in": "r²SCAN+U (U = 1 eV on Ce and 1 eV on Pu)", "starting_structure": "a calculated one from the Alexandria database"}, "ground_state": {"method": "r²SCAN+U", "program": "dft", "energy_above_hull_meV_per_atom": 17, "magnetic_order": "ferromagnetic"}, "notes_on_the_results": {"notes": ["In 10²¹ V/m², Vzz comes out as −3.03 (asymmetry 0.60) at Ce, −24.2 (asymmetry 0.01) at Pu1 and −25.6 (asymmetry 0.20) at Pu2. That isn't given as a value, since the f shell may be partly filled, and this calculation can't be relied on for which of its orbitals are filled.", "By Löwdin's projections, O1's p orbital along the axis of Vzz holds 1.64 electrons, and the two across it 1.62 each on average; O2's p orbital along the axis of Vzz holds 1.64 electrons, and the two across it 1.62 each on average; O3's p orbital along the axis of Vzz holds 1.59 electrons, and the two across it 1.64 each on average. These counts move charge from anions to cations, so they compare only between sites with like neighbours, and to about 0.03 electron. In our tests an imbalance of under 0.2 electron followed the gradient poorly.", "Where the asymmetry is near 1, Vzz's sign and axis say little.", "The remaining notes are on the crystal's structure and ground state.", "The crystal's relaxation began in space group Im-3m with 20 atoms in the primitive cell, and didn't keep that symmetry.", "The ground state's moments on plutonium are the spins alone, without the orbital moments that spin–orbit coupling brings. The real moments on plutonium, and their order, may be quite different, or they may vanish.", "The electrons with a U may settle in several states, and this is the lowest that a search found in this cell. An order of f orbitals can distort a crystal far more here than it really does."]}, "run_times": {"this_property": ["r²SCAN+U single point with electric field gradients (40 atoms, 128 k-points, spin-polarised): 30 min on 16 vCPUs (Intel Xeon).", "r²SCAN+U single point (40 atoms, 128 k-points, spin-polarised): 30 min on 16 vCPUs (Intel Xeon).", "Together these used 16 vCPU-hours."]}}